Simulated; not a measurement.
{"formula": "IrPtAl2", "space_group": "P4/mmm", "property": "electric field gradients and quadrupole couplings", "method": {"name": "r²SCAN", "program": "dft", "known_error": "These runs use the DFT code's usual PAW data, as the ground state did."}, "notes": ["The gradients are for atoms at rest. Vzz is the tensor's principal value of largest size. A coupling is the size of eQVzz/h, for the isotope's tabulated quadrupole moment Q (Stone, IAEA, INDC(NDS)-0833, 2021).", "Spin–orbit coupling is left out, which can move the gradients at and beside Pt and Ir. In our tests it moved some heavy elements' by next to nothing, and Bi's in Bi₂Se₃ by over half.", "We haven't compared a gradient at Pt with measurement, so the known error doesn't cover it.", "The gradients are those of the magnetic state, whose order, uneven filling of the orbitals or slight distortion can give a site a gradient or an asymmetry that the structure's symmetry forbids. Where it makes a site's atoms differ, the largest is given. An NQR line leaves out the hyperfine field of that order, which would split it."], "caution": "Some of these results are doubtful; see the notes after them.", "structure": {"cell": {"a": 3.107, "c": 5.771}, "sites": [["Pt", "1a", 0, 0, 0], ["Ir", "1b", 0, 0, 0.5], ["Al", "2h", 0.5, 0.5, 0.2531]], "relaxed_in": "r²SCAN", "starting_structure": "a guess, made by putting other elements into a structure that a learned potential had relaxed, and scaling its cell"}, "values": {"sites": {"Pt": {"Vzz_1e21_V_per_m2": -10.2, "asymmetry": 0.0}, "Ir": {"Vzz_1e21_V_per_m2": -6.89, "asymmetry": 0.0, "Vzz_axis": "along c (towards a neighbouring Pt)", "isotope": "191Ir", "quadrupole_coupling_size_MHz": 136, "highest_NQR_line_MHz": 67.9}, "Al": {"Vzz_1e21_V_per_m2": 0.21, "asymmetry": 0.0, "isotope": "27Al", "quadrupole_coupling_size_MHz": 0.732, "highest_NQR_line_MHz": 0.22}}}, "ground_state": {"method": "r²SCAN", "program": "dft", "energy_above_hull_meV_per_atom": 89, "magnetic_order": "antiferromagnetic", "kind_of_order_is_decided_in_this_method": false}, "notes_on_the_results": {"notes": ["By Löwdin's projections in the DFT code, Ir's d orbitals hold 8.22 electrons, and dxy + dx²−y² − (dxz + dyz)/2 − dz² is +0.04, with z along the axis of Vzz. These counts move charge from anions to cations, so they compare only between sites with like neighbours, and to about 0.03 electron. A positive imbalance makes Vzz more positive, but uneven p orbitals, which aren't counted, often outweigh it.", "The gradient at Pt is what is left of large parts that cancel.", "The gradient at Ir is less sure than the known error says.", "At Pt and Al, a coarser mesh of k-points may change the gradient by up to a quarter, or by 0.04 × 10²¹ V/m² where it is small.", "The remaining notes are on the crystal's structure and ground state.", "The magnetic order is undecided, since the lowest states are too close to rank with confidence. DFT often gives a metal weak moments that the real one lacks, so this one's may not be real."]}, "run_times": {"this_property": ["r²SCAN single point with electric field gradients (8 atoms, 3,380 k-points, spin-polarised): 1.8 min on 4 vCPUs (Intel Xeon).", "r²SCAN single point with electric field gradients on a coarser k-mesh as a check (8 atoms, 1,600 k-points, spin-polarised): 1.9 min on 4 vCPUs (Intel Xeon).", "r²SCAN single point (8 atoms, 1,800 k-points, spin-polarised): 16 s on 16 vCPUs (AMD EPYC).", "Together these used 19 vCPU-minutes."]}}